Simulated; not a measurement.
{"formula": "Pd9Sb2Te", "space_group": "P4/mmm", "property": "band gap", "method": {"name": "HSE06, without phonons or spin–orbit coupling", "program": "dft", "known_error": "In our tests HSE06 closed several narrow gaps, of up to 0.3 eV, and an optical one of 0.75 eV. A zero can also be false where the real crystal has a lower symmetry."}, "notes": ["The calculation keeps the crystal's symmetry, so it could miss a gap that needs orbitals or charges to order, or atoms to pair."], "structure": {"cell": {"a": 4.022, "c": 12.254}, "sites": [["Pd", "1a", 0, 0, 0], ["Pd", "2e", 0, 0.5, 0.5], ["Pd", "2g", 0, 0, 0.3392], ["Pd", "4i", 0, 0.5, 0.1759], ["Sb", "2h", 0.5, 0.5, 0.3313], ["Te", "1c", 0.5, 0.5, 0]], "relaxed_in": "r²SCAN", "starting_structure": "a calculated one from the Alexandria database"}, "values": {"band_gap_eV": 0.0, "band_gap_with_spin_orbit_eV": null}, "ground_state": {"method": "r²SCAN", "program": "dft", "energy_above_hull_meV_per_atom": 90, "band_gap_eV": 0.0, "band_gap_with_spin_orbit_eV": 0.0, "magnetic_order": "none"}, "notes_on_the_results": {"notes": ["HSE06 with spin–orbit coupling wasn't run, since so plain a metal would have no gap with it either."]}, "run_times": {"this_property": ["HSE06 single point with band energies (12 atoms, 147 k-points, bands at 11 k-points): 81 s on 16 vCPUs (Intel Xeon).", "HSE06 single point (12 atoms, 147 k-points): 52 s on 16 vCPUs (Intel Xeon).", "Together these used 35 vCPU-minutes."]}}